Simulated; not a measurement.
{"formula": "SiH4Se", "space_group": "Amm2", "property": "Bader charges", "method": {"name": "r²SCAN+rVV10, with Bader's analysis of the density", "program": "our DFT code", "known_error": "In our tests on over 100 crystals, our DFT code's and VASP's mean charges of an element differed by 0.01 e in the median, and by about 0.3 e at most, in perchlorates, where our DFT code's match a calculation with all the electrons."}, "notes": ["Sites are numbered by element in the order of the structure's list, and are given only where an element's atoms differ by 0.05 e or more.", "A Bader charge is not an oxidation state: in a salt it's usually smaller, and in an alloy it also counts how the atoms share the space.", "Our own script averages the atoms' charges, and gives any maximum of the density on a bond between two like atoms of a non-metal or metalloid to those atoms.", "The remaining notes are on the crystal's structure and ground state.", "The gap in r²SCAN+rVV10 is typically 20 to 30% too narrow, by our tests."], "values": {"mean_charges_e": {"Si": 2.55, "H": -0.34, "Se": -1.21}, "charges_of_unlike_sites_e": {"H1": -0.67, "H2": -0.01}, "mean_basin_volumes_Å3": {"Si": 7.4, "H": 11.5, "Se": 39.1}}, "structure": {"cell": {"a": 3.48, "b": 6.986, "c": 7.82}, "sites": [["Si", "2a", 0, 0, 0], ["H", "4d", 0, 0.1744, 0.1078], ["H", "4e", 0.5, 0.0535, 0.3678], ["Se", "2b", 0.5, 0, 0.8114]], "relaxed_in": "r²SCAN+rVV10", "starting_structure": "a calculated one from the Alexandria database"}, "ground_state": {"method": "r²SCAN+rVV10", "program": "our DFT code", "energy_above_hull_meV_per_atom": 18, "magnetic_order": "none"}, "notes_on_the_results": {"notes": ["The basins leave out 3% of the cell, where the density is under 0.001 electrons per bohr³."]}, "run_times": {"this_property": ["Our DFT code, r²SCAN+rVV10 single point with Bader charges (6 atoms, 384 k-points): 14 s on 4 vCPUs (Intel Xeon)."]}}